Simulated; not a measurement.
{"formula": "SrHfSi2O7", "space_group": "P2_1/c", "property": "spin–orbit splittings at the band edges", "method": {"name": "r²SCAN with spin–orbit coupling", "program": "dft", "known_error": "In our tests on 11 semiconductors with no atom heavier than tellurium, r²SCAN's split-off energies were typically 5% under the measured ones (in Carrier and Wei, arXiv:cond-mat/0403409), while its gaps are usually too narrow, and its spin splittings have had only one test against measurement (Sakano et al., arXiv:1205.3005)."}, "notes": ["The bands, and so the gap, were made self-consistent with spin–orbit coupling, with no atom moved.", "The crystal has an inversion, which with time reversal keeps every level twofold, so no band's spins are split.", "The remaining notes are on the crystal's structure and ground state.", "The gap in r²SCAN is typically 20 to 30% too narrow, by our tests."], "values": {"r²SCAN_gap_without_the_coupling_eV": 5.77, "r²SCAN_gap_with_the_coupling_eV": 5.77, "valence_top_at": "Γ", "conduction_bottom_at": "Γ", "valence_spin_splitting_meV": 0, "valence_spin_splitting_coefficient_α_eV_Å": 0, "conduction_spin_splitting_meV": 0, "conduction_spin_splitting_coefficient_α_eV_Å": 0}, "structure": {"cell": {"a": 7.765, "b": 8.045, "c": 10.056, "beta": 111.84}, "sites": [["Sr", "4e", 0.2166, 0.0198, 0.2042], ["Hf", "4e", 0.2429, 0.011, 0.7546], ["Si", "4e", 0.1762, 0.712, 0.9598], ["Si", "4e", 0.4349, 0.2476, 0.5426], ["O", "4e", 0.0252, 0.5908, 0.8487], ["O", "4e", 0.134, 0.595, 0.4059], ["O", "4e", 0.1954, 0.7038, 0.1252], ["O", "4e", 0.3093, 0.2283, 0.8755], ["O", "4e", 0.3254, 0.1363, 0.6177], ["O", "4e", 0.3693, 0.6525, 0.939], ["O", "4e", 0.4912, 0.0788, 0.1309]], "relaxed_in": "r²SCAN", "starting_structure": "a calculated one from the Open Quantum Materials Database"}, "ground_state": {"method": "r²SCAN", "program": "dft", "energy_above_hull_meV_per_atom": 0, "magnetic_order": "none"}, "notes_on_the_results": {"notes": ["Without the coupling, neither edge is a threefold level that lies clear of the other bands, so no split-off energy is given."]}, "run_times": {"this_property": ["r²SCAN+SOC single point with band energies (44 atoms, 3×3×3 k-mesh, with a search for the band edges over many further k-points): 32 s on 16 vCPUs (AMD EPYC)."]}}